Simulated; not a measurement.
{"formula": "Hg3O2F2", "space_group": "P2_1/c", "property": "orbital make-up of the electronic states", "method": {"name": "r²SCAN, with Löwdin's projections of the states", "program": "our DFT code", "known_error": "In our tests on 61 crystals, our DFT code and VASP agreed within 0.05 eV on a centre and 1 point on a share nine times in ten, but another choice of orbitals often changes a share by 10 to 60% of itself, and typically moves a centre by 0.1 eV, or by 0.3 for an early metal's d and 0.7 for a metal's p."}, "notes": ["Our DFT code projects the states on free atoms' orbitals, made orthogonal by Löwdin's method, and our own script averages over energy, so counts and shares are approximate.", "A shell's centre is the mean energy of the middle 80% of its filled states, over all its element's atoms, and its marks are the means around their 10% and 90% points. Its count includes its share of the bonds, so a formally empty shell has one too.", "What a shell has below the lowest energy that is counted, as in the 2s bands of N, O and F, is left out, so its count can be short.", "Energies are from the valence-band top, and states are counted down to −12 eV, or −17 for Hg 5d. A shell may have gaps between its marks, so its centre is a mean and needn't be a level. Weight in a distant band can pull a mark far out, and the centre too.", "The shares of the highest filled and the lowest empty state are means over any states that are degenerate with them. Those within 0.3 eV can differ, since a flatter band nearby can outweigh that state.", "These states are calculated without spin–orbit coupling, which would split Hg 5d."], "caution": "Some of these results are doubtful; see the notes after them.", "structure": {"cell": {"a": 5.791, "b": 6.999, "c": 6.377, "beta": 118.42}, "sites": [["Hg", "2a", 0, 0, 0], ["Hg", "4e", 0.3624, 0.0882, 0.6936], ["O", "4e", 0.3498, 0.1257, 0.0755], ["F", "4e", 0.1283, 0.6513, 0.9287]], "relaxed_in": "r²SCAN", "starting_structure": "a calculated one from the Open Quantum Materials Database"}, "values": {"filled_shells": {"Hg 5d": {"electrons_per_atom": 9.8, "centre_eV": -4.76, "lower_mark_eV": -6.1, "upper_mark_eV": -2.3}, "O 2p": {"electrons_per_atom": 5.1, "centre_eV": -2.75, "lower_mark_eV": -6.4, "upper_mark_eV": -0.4}, "F 2p": {"electrons_per_atom": 5.7, "centre_eV": -2.33, "lower_mark_eV": -4.7, "upper_mark_eV": -0.9}}, "shares_within_0.3_eV_of_the_valence_band_top_percent": {"O 2p": 52, "Hg 5d": 23, "F 2p": 18, "the rest": 7}, "shares_within_0.3_eV_of_the_conduction_band_bottom_percent": {"O 2p": 23, "Hg 5d": 14, "F 2p": 5, "the rest": 58}, "shares_of_the_highest_filled_state_percent": {"F 2p": 33, "O 2p": 31, "Hg 5d": 26, "the rest": 11}, "shares_of_the_lowest_empty_state_percent": {"O 2p": 23, "Hg 5d": 17, "F 2p": 4, "the rest": 56}}, "ground_state": {"method": "r²SCAN", "program": "our DFT code", "energy_above_hull_meV_per_atom": 30, "magnetic_order": "none"}, "notes_on_the_results": {"notes": ["The rest of the states lies in shells that aren't named, such as most elements' outer s, or in no orbital, as between the atoms. At the conduction-band bottom it is so large that the named shells are a poor description. Most metals' empty p shells aren't projected on, so their neighbours' counts and shares take in part of that weight.", "The remaining notes are on the crystal's structure and ground state.", "At its size, the gap in r²SCAN is typically 20 to 40% too narrow, by our tests, and can be under half the real one."]}, "run_times": {"this_property": ["Our DFT code, r²SCAN single point with density of states (14 atoms, 150 k-points, 880-point k-mesh for the density of states): 46 s on 16 vCPUs (Intel Xeon)."]}}